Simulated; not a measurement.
{"formula": "La3Ni2Ga3", "space_group": "P-62m", "property": "electric field gradients and quadrupole couplings", "method": {"name": "r²SCAN", "program": "our DFT code", "known_error": "In our tests on 74 crystals, 83 quadrupole couplings of various elements lay typically 10% from the measured ones, and within 25% four times in five, though small ones can be far off."}, "notes": ["The gradients are for atoms at rest. Vzz is the tensor's principal value of largest size. A coupling is the size of eQVzz/h, for the isotope's tabulated quadrupole moment Q (Stone, IAEA, INDC(NDS)-0833, 2021).", "The gradient at Ni is less sure than the known error says. In our repeats of gradients over 0.3 × 10²¹ V/m² that passed our other checks, our DFT code's and VASP's sizes differed by over a quarter at 17 of 48 sites of Ni and 12 of 44 of Ir, against 4% of all others."], "caution": "Some of these results are doubtful; see the notes after them.", "structure": {"cell": {"a": 7.141, "c": 4.042}, "sites": [["La", "3f", 0.4032, 0, 0], ["Ni", "2d", "1/3", "2/3", 0.5], ["Ga", "3g", 0.7594, 0, 0.5]], "relaxed_in": "r²SCAN", "starting_structure": "a guess, made by putting other elements into a known structure and scaling its cell"}, "values": {"sites": {"La": {"Vzz_1e21_V_per_m2": 9.28, "asymmetry": 0.94, "isotope": "139La", "quadrupole_coupling_size_MHz": 46.2, "highest_NQR_line_MHz": 8.96}, "Ni": {"Vzz_1e21_V_per_m2": 7.7, "asymmetry": 0.0, "isotope": "61Ni", "quadrupole_coupling_size_MHz": 30.2, "highest_NQR_line_MHz": 15.1}, "Ga": {"Vzz_1e21_V_per_m2": -5.51, "asymmetry": 0.08, "Vzz_axis": "at right angles to c", "isotope": "69Ga", "quadrupole_coupling_size_MHz": 22.8, "highest_NQR_line_MHz": 11.4}}}, "ground_state": {"method": "r²SCAN", "program": "our DFT code", "energy_above_hull_meV_per_atom": 182, "magnetic_order": "none"}, "notes_on_the_results": {"notes": ["Among the atoms of Ga, Vzz lies along 3 different directions.", "By Löwdin's projections, Ga's p orbital along the axis of Vzz holds 0.81 electrons, and the two across it 0.68 each on average. These counts move charge from anions to cations, so they compare only between sites with like neighbours, and to about 0.03 electron. In our tests an imbalance of under 0.2 electron followed the gradient poorly.", "At La and Ni, a coarser mesh of k-points may change the gradient by up to a quarter, or by 0.04 × 10²¹ V/m² where it is small.", "Where the asymmetry is near 1, Vzz's sign and axis say little.", "The remaining notes are on the crystal's structure and ground state.", "Another structure of this formula, one from Alexandria in space group C2/m, lies 137 meV per atom below the crystal."]}, "run_times": {"this_property": ["Our DFT code, r²SCAN single point with electric field gradients (8 atoms, 2,880 k-points): 38 s on 16 vCPUs (Intel Xeon).", "Our DFT code, r²SCAN single point with electric field gradients (8 atoms, 1,296 k-points): 69 s on 4 vCPUs (Intel Xeon).", "Our DFT code, r²SCAN single point (8 atoms, 588 k-points): 51 s on 4 vCPUs (Intel Xeon).", "Together these used 18 vCPU-minutes."]}}